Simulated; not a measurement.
{"formula": "Hf5IrZn4", "space_group": "P4/mmm", "property": "Mössbauer parameters", "of": {"nucleus": "193Ir"}, "method": {"name": "r²SCAN", "program": "dft", "known_error": "These runs use's own PAW data, which differ from the ground state's."}, "notes": ["Spin–orbit coupling is left out, which can move the gradients at and beside Hf and Ir. In our tests it moved some heavy elements' by next to nothing, and Bi's in Bi₂Se₃ by over half."], "structure": {"cell": {"a": 3.307, "c": 16.094}, "sites": [["Hf", "1a", 0, 0, 0], ["Hf", "2g", 0, 0, 0.2009], ["Hf", "2g", 0, 0, 0.4026], ["Ir", "1d", 0.5, 0.5, 0.5], ["Zn", "2h", 0.5, 0.5, 0.1], ["Zn", "2h", 0.5, 0.5, 0.3003]], "relaxed_in": "r²SCAN", "starting_structure": "a calculated one from the Alexandria database"}, "values": {"sites": {"Ir": {"isomer_shift_mm_per_s": 1.65, "quadrupole_splitting_mm_per_s": -2.92, "Vzz_1e21_V_per_m2": -19.0, "asymmetry": 0, "Vzz_axis": "along c"}}}, "ground_state": {"method": "r²SCAN", "program": "dft", "energy_above_hull_meV_per_atom": 45, "magnetic_order": "none"}, "notes_on_the_results": {"notes": ["The parameters are for atoms at rest. Velocities are for the γ ray of 73 keV. The splitting has the sign of eQVzz, for the ground level's tabulated quadrupole moment Q of +751 mb (Stone, IAEA, INDC(NDS)-0833, 2021).", "By Löwdin's projections in the DFT code, Ir's d orbitals hold 8.00 electrons, and dxy + dx²−y² − (dxz + dyz)/2 − dz² is +0.04, with z along the axis of Vzz. These counts move charge from anions to cations, so they compare only between sites with like neighbours, and to about 0.03 electron. A positive imbalance makes Vzz more positive, but uneven p orbitals, which aren't counted, often outweigh it.", "The isomer shift is against Ir metal, from the density at the nucleus by a straight line that is fitted to the measured shifts of 7 sites. So few sites make the known error itself unsure, and five of them are complex ions, which we calculated in salts of our own choice."]}, "run_times": {"this_property": ["r²SCAN single point with electric field gradients (10 atoms, 2,352 k-points): 2.7 min on 4 vCPUs (Intel Xeon).", "r²SCAN single point with electric field gradients on a coarser k-mesh as a check (10 atoms, 1,176 k-points): 54 s on 4 vCPUs (Intel Xeon).", "r²SCAN single point (10 atoms, 484 k-points): 25 s on 4 vCPUs (AMD EPYC).", "Together these used 16 vCPU-minutes."]}}